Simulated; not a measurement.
{"formula": "YMg4Cu", "space_group": "Pmma", "property": "plasma frequency and Fermi velocity", "method": {"name": "r²SCAN", "program": "The DFT code and BoltzTraP2 26.3.1", "known_error": "In our tests on 28 metals, its plasma frequencies missed the measured ones by 13% in the median and were mostly too high, most of all in the magnets Fe and FeSn, at 1.7 and 2.6 times the measured."}, "notes": ["BoltzTraP2 interpolated the bands from 936 irreducible k-points. The sums over the Fermi surface are at 300 K, without spin–orbit coupling. The plasma frequency is Drude's, unscreened. All electrons are taken to have one mean free path λ, which isn't calculated. Correlations that make electrons heavier are left out."], "values": {"plasma_frequency_eV": 3.88, "rms_fermi_velocity_1e5_m_per_s": 5.03, "resistivity_times_mean_free_path_1e-16_ohm_m2": 17.8, "lowest_plasma_frequency_eV": 3.03, "highest_plasma_frequency_eV": 4.73, "resistivity_times_mean_free_path_along_best_axis_1e-16_ohm_m2": 13.5, "resistivity_times_mean_free_path_along_worst_axis_1e-16_ohm_m2": 24.3}, "structure": {"cell": {"a": 8.518, "b": 4.124, "c": 7.501}, "sites": [["Y", "2e", 0.25, 0, 0.4003], ["Mg", "2a", 0, 0, 0], ["Mg", "2f", 0.25, 0.5, 0.0522], ["Mg", "4j", 0.0617, 0.5, 0.6928], ["Cu", "2e", 0.25, 0, 0.7944]], "relaxed_in": "r²SCAN", "starting_structure": "a calculated one from the Alexandria database"}, "ground_state": {"method": "r²SCAN", "program": "dft", "energy_above_hull_meV_per_atom": 19, "magnetic_order": "none"}, "notes_on_the_results": {"notes": ["The plasma frequency is 4.73 eV along b, 3.69 along a and 3.03 along c, with a root mean square of 3.88. On their own k-mesh, these sums have 0.50 states per eV and atom at the Fermi level.", "The resistivity times λ is 13.5 × 10⁻¹⁶ Ω m² along b, 18.7 along a and 24.3 along c, with a harmonic mean of 17.8.", "The remaining notes are on the crystal's structure and ground state.", "The crystal lies 19 meV per atom above another structure of this formula, one from the Materials Project in space group Cmmm."]}, "run_times": {"this_property": ["r²SCAN single point with band energies, 7 runs (12 atoms, 168 k-points): from 6 s (bands at 156 k-points) to 50 s (bands at 936 k-points) on 16 vCPUs, summing to 2.2 min.", "BoltzTraP2, band interpolation and Boltzmann transport, 4 runs (12 atoms): from 4 s (8 bands, 60 irreducible k-points) to 9 s (8 bands, 936 irreducible k-points) on 4 vCPUs (AMD EPYC), summing to 22 s.", "Together these used 37 vCPU-minutes."]}}